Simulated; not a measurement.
{"formula": "Cd2ZnCl6", "space_group": "C2/c", "property": "relaxed structure and formation energy", "method": {"name": "r²SCAN+rVV10", "program": "dft"}, "notes": ["The hull is built from a list of measured and predicted phases of these elements, in the same method. Most of those were relaxed by a learned potential and then loosely by DFT, which in a few left the potential's cell as it was.", "A label such as Cl1 counts that element's sites, in the structure's order.", "The formation energy is relative to hcp Cd, hcp Zn and Cl₂ molecules.", "Our list of phases has no other structure of this formula, so none was compared.", "The gap of a halide in r²SCAN+rVV10 is typically 25 to 35% too narrow, by our tests."], "caution": "Some of these results are doubtful; see the notes after them.", "values": {"formation_energy_eV_per_atom": -1.367, "energy_above_hull_meV_per_atom": 60, "cohesive_energy_eV_per_atom": 2.72, "band_gap_eV": 4.0, "gap_is_direct": false, "least_direct_gap_eV": 4.03, "density_g_per_cm3": 3.72, "volume_Å3_per_atom": 24.97, "magnetic_order": "none", "dimensions_of_bonding": 3, "is_polar": false, "nearest_neighbours_Å": {"Zn–Cl": 2.28, "Cd–Cl": 2.49}, "neighbours": {"Cd": "6 Cl at 2.49 to 2.85 Å [CdCl₆ octahedron, uneven bonds, angles 79 to 106°]", "Zn": "4 Cl (2 at 2.28 and 2 at 2.31 Å) [ZnCl₄, with angles of 97, 101, 116 and 146°]", "Cl1": "1 Zn at 2.31 Å and 2 Cd at 2.59 and 2.85 Å", "Cl2": "1 Zn at 2.28 Å and 2 Cd at 2.63 and 2.82 Å", "Cl3": "2 Cd at 2.49 and 2.55 Å (96° apart)"}, "shortest_distances_of_other_pairs_Å": {"Cd–Zn": 3.58, "Cd–Cd": 3.75}, "lowest_mixture_of_other_formulas": [{"formula": "CdCl2", "space_group": "R-3m", "share_of_atoms": 0.667, "formation_energy_eV_per_atom": -1.429, "structure_is_from": "the Materials Project"}, {"formula": "ZnCl2", "space_group": "P4_2/nmc", "share_of_atoms": 0.333, "formation_energy_eV_per_atom": -1.424, "structure_is_from": "the Materials Project"}], "energy_above_that_mixture_meV_per_atom": 60}, "structure": {"cell": {"a": 15.293, "b": 11.797, "c": 6.396, "beta": 128.82}, "sites": [["Cd", "8f", 0.2236, 0.0829, 0.4582], ["Zn", "4e", 0, 0.3175, 0.25], ["Cl", "8f", 0.1331, 0.4209, 0.6309], ["Cl", "8f", 0.1146, 0.2613, 0.1553], ["Cl", "8f", 0.1254, 0.0893, 0.6544]], "relaxed_in": "r²SCAN+rVV10", "before_relaxation": {"source": "a calculated one from the Alexandria database", "space_group": "C2/c", "cell": {"a": 14.067, "b": 14.451, "c": 6.666, "beta": 115.72}, "sites": [["Cd", "8f", 0.2286, 0.0837, 0.4119], ["Zn", "4e", 0, 0.2831, 0.25], ["Cl", "8f", 0.0922, 0.375, 0.5551], ["Cl", "8f", 0.1065, 0.1992, 0.1384], ["Cl", "8f", 0.1957, 0.0776, 0.75]]}}, "notes_on_the_results": {"notes": ["DFT reaches this structure both by itself and after a learned potential has taken the relaxation's first steps. No distortion of lower symmetry was looked for, except any that an order of spins or orbitals brings, so the crystal may be unstable against one.", "The crystal's relaxation moved far from the starting structure.", "Through its 6 Cl, Cd shares edges with 3 Cd and 1 Zn, and corners with 2 Zn. Through its 4 Cl, Zn shares edges with 2 Cd, and corners with 4 Cd.", "No moments survive from a start with parallel spins.", "The band gap is indirect, from a point near k = (0.51, 0, −0.58) to Γ. The least direct gap lies at Γ. Here k is in the reciprocal axes of the conventional cell."], "on_the_method": {"known_error": "On compounds with a large volume per atom in our tests, it missed measured formation enthalpies by 0.06 eV per atom and volumes by 1.7% on average. Its competing phases and elements may have used any of our builds. Put on one zero, their energies agreed within 0.13 meV per atom in nine of ten, but about one magnetic run in fifty ended in another state."}}, "run_times": {"relaxation_and_ground_state": ["The learned potential PET-MAD, first guess at the structure, which DFT may not use (18 atoms): 14 s on 4 vCPUs (Intel Xeon).", "r²SCAN+rVV10 single point, 3 runs (18 atoms): from 7 s (24 k-points, spin-polarised) to 11 s (90 k-points) on 16 vCPUs (Intel Xeon), summing to 29 s.", "r²SCAN+rVV10 relaxation, 3 runs (18 atoms): from 7 s (12 k-points, 2 steps) to 17 s (12 k-points, 12 steps) on 16 vCPUs (Intel Xeon), summing to 35 s.", "r²SCAN+rVV10 single point with band energies, 2 runs (18 atoms, 24 k-points): 9 s (bands at 21 k-points) and 22 s (bands at 63 k-points) on 16 vCPUs (Intel Xeon).", "Together these used 26 vCPU-minutes."]}}